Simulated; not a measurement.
{"formula": "Ba4Se3Cl", "space_group": "I4/mmm", "property": "Bader charges", "method": {"name": "r²SCAN+rVV10, with Bader's analysis of the density", "program": "our DFT code", "known_error": "In our tests on over 100 crystals, our DFT code's and VASP's mean charges of an element differed by 0.01 e in the median, and by about 0.3 e at most, in perchlorates, where our DFT code's match a calculation with all the electrons."}, "notes": ["A Bader charge is not an oxidation state: in a salt it's usually smaller, and in an alloy it also counts how the atoms share the space.", "Our own script averages the atoms' charges, and gives any maximum of the density on a bond between two like atoms of a non-metal or metalloid to those atoms.", "Electrons between the atoms, as in an electride, count as an atom's unless the density has a maximum there."], "structure": {"cell": {"a": 6.525, "c": 13.056}, "sites": [["Ba", "4c", 0, 0.5, 0], ["Ba", "4e", 0, 0, 0.2467], ["Se", "2a", 0, 0, 0], ["Se", "4d", 0, 0.5, 0.25], ["Cl", "2b", 0, 0, 0.5]], "relaxed_in": "r²SCAN+rVV10", "starting_structure": "a calculated one from the Alexandria database"}, "values": {"mean_charges_e": {"Ba": 1.36, "Se": -1.51, "Cl": -0.91}, "mean_basin_volumes_Å3": {"Ba": 29.1, "Se": 42.5, "Cl": 33.8}}, "ground_state": {"method": "r²SCAN+rVV10", "program": "our DFT code", "energy_above_hull_meV_per_atom": 7, "magnetic_order": "none"}, "run_times": {"this_property": ["Our DFT code, r²SCAN+rVV10 single point with Bader charges (8 atoms, 392 k-points): 22 s on 4 vCPUs (Intel Xeon)."]}}